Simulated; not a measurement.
{"formula": "Mg3RhSn", "space_group": "Cmcm", "property": "plasma frequency and Fermi velocity", "method": {"name": "r²SCAN", "program": "The DFT code and BoltzTraP2 26.3.1", "known_error": "In our tests on 28 metals, its plasma frequencies missed the measured ones by 13% in the median and were mostly too high, most of all in the magnets Fe and FeSn, at 1.7 and 2.6 times the measured."}, "notes": ["BoltzTraP2 interpolated the bands from 3474 irreducible k-points. The sums over the Fermi surface are at 300 K, without spin–orbit coupling. The plasma frequency is Drude's, unscreened. All electrons are taken to have one mean free path λ, which isn't calculated. Correlations that make electrons heavier are left out."], "values": {"plasma_frequency_eV": 4.42, "rms_fermi_velocity_1e5_m_per_s": 5.99, "resistivity_times_mean_free_path_1e-16_ohm_m2": 16.5, "lowest_plasma_frequency_eV": 3.65, "highest_plasma_frequency_eV": 4.98, "resistivity_times_mean_free_path_along_best_axis_1e-16_ohm_m2": 13.2, "resistivity_times_mean_free_path_along_worst_axis_1e-16_ohm_m2": 22.3}, "structure": {"cell": {"a": 4.456, "b": 9.902, "c": 8.832}, "sites": [["Mg", "4c", 0, 0.4175, 0.25], ["Mg", "8f", 0, 0.2999, 0.5882], ["Rh", "4c", 0, 0.1429, 0.25], ["Sn", "4a", 0, 0, 0]], "relaxed_in": "r²SCAN", "starting_structure": "a calculated one from the Alexandria database"}, "ground_state": {"method": "r²SCAN", "program": "dft", "energy_above_hull_meV_per_atom": 2, "magnetic_order": "none"}, "notes_on_the_results": {"notes": ["The plasma frequency is 4.98 eV along c, 4.53 along a and 3.65 along b, with a root mean square of 4.42. On their own k-mesh, these sums have 0.41 states per eV and atom at the Fermi level.", "The resistivity times λ is 13.2 × 10⁻¹⁶ Ω m² along c, 16.3 along a and 22.3 along b, with a harmonic mean of 16.5."]}, "run_times": {"this_property": ["r²SCAN single point with band energies, 10 runs (10 atoms, 240 k-points): from 10 s (bands at 88 k-points) to 39 s (bands at 1,737 k-points) on 16 vCPUs (AMD EPYC), summing to 3.8 min.", "BoltzTraP2, band interpolation and Boltzmann transport, 4 runs (10 atoms, 6 bands): from 7 s (88 irreducible k-points) to 14 s (1,260 irreducible k-points) on 4 vCPUs (AMD EPYC), summing to 36 s.", "BoltzTraP2, band interpolation and Boltzmann transport (10 atoms, 6 bands, 3,474 irreducible k-points): 2.4 min on 32 vCPUs (AMD EPYC).", "Together these used 2.3 vCPU-hours."]}}